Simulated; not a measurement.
{"formula": "Mg4Pt2Cu", "space_group": "R-3m", "property": "plasma frequency and Fermi velocity", "method": {"name": "r²SCAN", "program": "The DFT code and BoltzTraP2 26.3.1", "known_error": "In our tests on 28 metals, its plasma frequencies missed the measured ones by 13% in the median and were mostly too high, most of all in the magnets Fe and FeSn, at 1.7 and 2.6 times the measured."}, "notes": ["BoltzTraP2 interpolated the bands from 213 irreducible k-points. The sums over the Fermi surface are at 300 K, without spin–orbit coupling. The plasma frequency is Drude's, unscreened. All electrons are taken to have one mean free path λ, which isn't calculated. Correlations that make electrons heavier are left out."], "values": {"plasma_frequency_eV": 5.6, "rms_fermi_velocity_1e5_m_per_s": 7.68, "resistivity_times_mean_free_path_1e-16_ohm_m2": 12.9, "lowest_plasma_frequency_eV": 4.71, "highest_plasma_frequency_eV": 6.0, "resistivity_times_mean_free_path_along_best_axis_1e-16_ohm_m2": 11.7, "resistivity_times_mean_free_path_along_worst_axis_1e-16_ohm_m2": 16.3}, "structure": {"cell": {"a": 4.446, "c": 21.152}, "sites": [["Mg", "6c", 0, 0, 0.1292], ["Mg", "6c", 0, 0, 0.3829], ["Pt", "6c", 0, 0, 0.2562], ["Cu", "3a", 0, 0, 0]], "relaxed_in": "r²SCAN", "starting_structure": "a calculated one from the Alexandria database"}, "ground_state": {"method": "r²SCAN", "program": "dft", "energy_above_hull_meV_per_atom": 26, "magnetic_order": "none"}, "notes_on_the_results": {"notes": ["The plasma frequency is 6.00 eV in the ab plane and 4.71 along c, with a root mean square of 5.60. On their own k-mesh, these sums have 0.35 states per eV and atom at the Fermi level.", "The resistivity times λ is 11.7 × 10⁻¹⁶ Ω m² in the ab plane and 16.3 along c, with a harmonic mean of 12.9."]}, "run_times": {"this_property": ["r²SCAN single point with band energies, 2 runs (7 atoms, 392 k-points): 11 s (bands at 88 k-points) and 24 s (bands at 213 k-points) on 4 vCPUs (AMD EPYC).", "r²SCAN single point with band energies (7 atoms, 392 k-points, bands at 320 k-points): 9 s on 16 vCPUs (AMD EPYC).", "BoltzTraP2, band interpolation and Boltzmann transport, 2 runs (7 atoms, 5 bands): 14 s (213 irreducible k-points) and 17 s (88 irreducible k-points) on 4 vCPUs (AMD EPYC).", "Together these used 6.8 vCPU-minutes."]}}